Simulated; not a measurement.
{"formula": "ZnAlBS4", "space_group": "I-4", "property": "Raman spectrum", "method": {"name": "harmonic modes at Γ, from force constants, Born charges and Raman tensors by perturbation theory in r²SCAN, with Placzek's formula for a powder's areas at 532 nm and 300 K, off resonance", "program": "The DFT code, with our own scripts for the modes, their symmetries and their areas", "known_error": "In our tests on 40 insulators, half of 110 measured Raman lines were met within 1.4%, and nine in ten within 7%; the line of largest area was the one that is measured strongest in 8 of 10 crystals (whose spectra we took from memory), and no efficiency was set against a measured one."}, "notes": ["Strongest means of largest area. Widths aren't calculated, and a narrow line may stand taller.", "Only a few kinds of bond are examined in naming a mode's motion, so it may also stretch others.", "Stability away from Γ wasn't calculated.", "The remaining notes are on the crystal's structure and ground state.", "The gap in r²SCAN is typically 20 to 30% too narrow, by our tests."], "values": {"lines_allowed_by_symmetry": 13, "strongest_line_cm-1": 245, "strongest_line_percent_of_area": 55, "strongest_line_efficiency_1e-9_per_cm_per_sr": 340, "total_efficiency_1e-9_per_cm_per_sr": 610, "lines": [{"frequency_cm-1": 126, "symmetry": "E", "area_percent_of_strongest": 31, "kinetic_energy_and_motion": "S 60%, Zn 35%"}, {"frequency_cm-1": 140, "symmetry": "B", "area_percent_of_strongest": "<1", "kinetic_energy_and_motion": "Zn 59%, Al 21%, S 20%"}, {"frequency_cm-1": 211, "symmetry": "E", "area_percent_of_strongest": 11, "kinetic_energy_and_motion": "S 50%, Zn 27%, Al 19%"}, {"frequency_cm-1": 245, "symmetry": "A", "area_percent_of_strongest": 100, "kinetic_energy_and_motion": "S 100%; bends BS₄ groups"}, {"frequency_cm-1": 283, "symmetry": "B", "area_percent_of_strongest": "<1", "kinetic_energy_and_motion": "S 83%; bends BS₄ groups"}, {"frequency_cm-1": 325, "symmetry": "E", "area_percent_of_strongest": 3, "kinetic_energy_and_motion": "S 68%, Al 18%; stretches Zn–S"}, {"frequency_cm-1": 332, "symmetry": "A", "area_percent_of_strongest": 6, "kinetic_energy_and_motion": "S 100%; turns BS₄ groups"}, {"frequency_cm-1": 344, "symmetry": "B", "area_percent_of_strongest": 3, "kinetic_energy_and_motion": "S 72%; bends BS₄ groups"}, {"frequency_cm-1": 415, "symmetry": "A", "area_percent_of_strongest": 10, "kinetic_energy_and_motion": "S 100%; stretches B–S symmetrically"}, {"frequency_cm-1": 446, "symmetry": "E", "area_percent_of_strongest": 5, "kinetic_energy_and_motion": "S 53%, Al 47%; stretches Al–S"}, {"frequency_cm-1": 458, "symmetry": "B", "area_percent_of_strongest": 3, "kinetic_energy_and_motion": "S 60%, Al 40%; stretches Al–S"}, {"frequency_cm-1": 592, "symmetry": "B", "area_percent_of_strongest": 4, "kinetic_energy_and_motion": "B 88%; stretches B–S antisymmetrically"}, {"frequency_cm-1": 649, "symmetry": "E", "area_percent_of_strongest": 4, "kinetic_energy_and_motion": "B 86%; stretches B–S antisymmetrically"}], "optical_modes_by_where_symmetry_allows_them": {"Raman": "3A", "Raman and infrared": "5B + 5E"}, "mean_electronic_permittivity": 5.15}, "structure": {"cell": {"a": 5.352, "c": 9.155}, "sites": [["Zn", "2a", 0, 0, 0], ["Al", "2b", 0, 0, 0.5], ["B", "2c", 0, 0.5, 0.25], ["S", "8g", 0.213, 0.2765, 0.36]], "relaxed_in": "r²SCAN", "starting_structure": "a calculated one, made by putting other elements into a structure from the Materials Project or the Crystallography Open Database and relaxing it with the learned potential PET-OMat"}, "ground_state": {"method": "r²SCAN", "program": "dft", "energy_above_hull_meV_per_atom": 28, "magnetic_order": "none"}, "notes_on_the_results": {"notes": ["In the vibration at 245 cm⁻¹, with the largest move of an atom taken as 0.1 Å, the first-order changes of length include +0.02 Å for B–S (1.93 Å long), +0.03 Å for Al–S (2.27 Å long) and +0.04 Å for Zn–S (2.33 Å long).", "Polar modes are given at their transverse frequencies, with only the Raman area that is scattered within about 15 cm⁻¹ of those. Their longitudinal and oblique waves scatter at other frequencies, up to 681 cm⁻¹, and are left out of the lines, the total and the shares."]}, "run_times": {"this_property": ["r²SCAN DFPT Γ-point phonons, permittivity and Born charges with their ground state (7 atoms, 75 k-points, further k-points of its own for the field's response): 27 s on 4 vCPUs (Intel Xeon 6975P-C).", "r²SCAN DFPT Raman tensors and χ⁽²⁾ with their ground state (7 atoms, 3×3×3 k-mesh, 6×6×6 k-mesh for the density and further k-points of its own for the field's response): 35 s on 16 vCPUs (Intel Xeon).", "Together these used 11 vCPU-minutes."]}}